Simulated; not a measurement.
{"formula": "Ti6IrAu", "space_group": "Pm-3", "property": "electric field gradients and quadrupole couplings", "method": {"name": "r²SCAN", "program": "dft", "known_error": "In our tests on 74 crystals, none a known magnet or with a U, 83 quadrupole couplings lay typically 10% from the measured ones, but small ones can be far off, and in four salts with nearly degenerate d orbitals Fe's Mössbauer splittings were mostly 1.6 to 3 times too large."}, "notes": ["The gradients are for atoms at rest. Vzz is the tensor's principal value of largest size. A coupling is the size of eQVzz/h, for the isotope's tabulated quadrupole moment Q (Stone, IAEA, INDC(NDS)-0833, 2021).", "Spin–orbit coupling is left out, which can move the gradients at and beside Ir and Au. In our tests it moved some heavy elements' by next to nothing, and Bi's in Bi₂Se₃ by over half."], "caution": "Some of these results are doubtful; see the notes after them.", "structure": {"cell": {"a": 5.05}, "sites": [["Ti", "6f", 0.2467, 0, 0.5], ["Ir", "1a", 0, 0, 0], ["Au", "1b", 0.5, 0.5, 0.5]], "relaxed_in": "r²SCAN", "starting_structure": "a calculated one, made by putting other elements into a structure from the Materials Project or the Crystallography Open Database and relaxing it with the learned potential PET-OMat"}, "values": {"sites": {"Ti": {"Vzz_1e21_V_per_m2": 4.77, "asymmetry": 0.56, "Vzz_axis": "along ⟨100⟩ (towards a neighbouring Ti)", "isotope": "49Ti", "quadrupole_coupling_size_MHz": 28.5, "highest_NQR_line_MHz": 5.91}, "Ir": {"Vzz_1e21_V_per_m2": null}, "Au": {"Vzz_1e21_V_per_m2": null}}}, "ground_state": {"method": "r²SCAN", "program": "dft", "energy_above_hull_meV_per_atom": 3, "magnetic_order": "ferrimagnetic", "kind_of_order_is_decided_in_this_method": false}, "notes_on_the_results": {"notes": ["In 10²¹ V/m², Vzz comes out as +1.08 (asymmetry 0.82) at Ir and +0.93 (asymmetry 0.42) at Au. That isn't given as a value, since this run lacks the harder PAW data that we use for that element.", "The gradients are those of the magnetic state, whose order, uneven filling of the orbitals or slight distortion can give a site a gradient or an asymmetry that the structure's symmetry forbids. Where it makes a site's atoms differ, the largest is given. Vzz runs from +4.47 to +4.77 at Ti. An NQR line leaves out the hyperfine field of that order, which would split it.", "Where the asymmetry is near 1, Vzz's sign and axis say little.", "The remaining notes are on the crystal's structure and ground state.", "The magnetic order is undecided, since the lowest states are too close to rank with confidence. DFT often gives a metal weak moments that the real one lacks, so this one's may not be real."]}, "run_times": {"this_property": ["r²SCAN single point with electric field gradients, 2 runs (8 atoms, spin-polarised): 59 s (1,458 k-points) and 74 s (3,168 k-points) on 16 vCPUs (AMD EPYC)."]}}